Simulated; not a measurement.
{"formula": "Sc2Rh3Ga2", "space_group": "C2/m", "property": "electric field gradients and quadrupole couplings", "method": {"name": "r²SCAN", "program": "dft", "known_error": "In our tests on 74 crystals, 83 quadrupole couplings of various elements lay typically 10% from the measured ones, and within 25% four times in five, though small ones can be far off."}, "notes": ["The gradients are for atoms at rest. Vzz is the tensor's principal value of largest size. A coupling is the size of eQVzz/h, for the isotope's tabulated quadrupole moment Q (Stone, IAEA, INDC(NDS)-0833, 2021). A site's number counts its element's sites in the structure's order."], "caution": "Some of these results are doubtful; see the notes after them.", "structure": {"cell": {"a": 7.802, "b": 4.475, "c": 7.521, "beta": 121.06}, "sites": [["Sc", "4i", 0.2511, 0, 0.838], ["Rh", "2a", 0, 0, 0], ["Rh", "4i", 0.4722, 0, 0.2767], ["Ga", "4i", 0.1984, 0, 0.3866]], "relaxed_in": "r²SCAN", "starting_structure": "a calculated one from the Alexandria database"}, "values": {"sites": {"Sc": {"Vzz_1e21_V_per_m2": 3.37, "asymmetry": 0.08, "isotope": "45Sc", "quadrupole_coupling_size_MHz": 17.9, "highest_NQR_line_MHz": 3.84}, "Rh1": {"Vzz_1e21_V_per_m2": -5.64, "asymmetry": 0.41}, "Rh2": {"Vzz_1e21_V_per_m2": -1.45, "asymmetry": 0.82}, "Ga": {"Vzz_1e21_V_per_m2": -8.43, "asymmetry": 0.07, "Vzz_axis": "towards a neighbouring Rh", "isotope": "69Ga", "quadrupole_coupling_size_MHz": 34.9, "highest_NQR_line_MHz": 17.4}}}, "ground_state": {"method": "r²SCAN", "program": "dft", "energy_above_hull_meV_per_atom": 94, "magnetic_order": "none"}, "notes_on_the_results": {"notes": ["By Löwdin's projections, Ga's p orbital along the axis of Vzz holds 0.89 electrons, and the two across it 0.75 each on average. These counts move charge from anions to cations, so they compare only between sites with like neighbours, and to about 0.03 electron. In our tests an imbalance of under 0.2 electron followed the gradient poorly.", "At Sc, Rh1 and Rh2, a coarser mesh of k-points may change the gradient by up to a quarter, or by 0.04 × 10²¹ V/m² where it is small.", "Where the asymmetry is near 1, Vzz's sign and axis say little."]}, "run_times": {"this_property": ["r²SCAN single point with electric field gradients, 2 runs (7 atoms): 12 s (1,728 k-points) and 50 s (3,564 k-points) on 16 vCPUs.", "r²SCAN single point (7 atoms, 768 k-points): 94 s on 4 vCPUs (Intel Xeon).", "Together these used 23 vCPU-minutes."]}}